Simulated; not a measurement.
{"formula": "Sc3RuIn3Sn2", "space_group": "P-62m", "property": "optical response and colour of a metal", "method": {"name": "r²SCAN", "program": "dft", "known_error": "In our tests on 21 metals, its reflectance near 633 nm missed the measured one by 4 percentage points in the median, but by 19 to 28 in copper, TiN and AuAl₂, and in an earlier test by 38 in VN."}, "notes": ["The spectrum is that of independent particles, without local fields or spin–orbit coupling. The free electrons' damping isn't calculated, but taken as 0.1 eV. The transitions between bands are smeared by 0.1 eV, and their lifetimes, which would smooth peaks and dips, are left out.", "A reflectance is a flat surface's at normal incidence, and the colour is that of its mirror reflection in daylight. They and ε are means over polarisations. The film is free-standing and has that mean ε, and the sunlight is AM1.5G. The sphere is far smaller than the wavelength, and a value for a range is a mean over photon energy. The dip is the lowest clear local minimum from 390 to 750 nm, and its place is only rough.", "The lowest plasmon is taken as the first energy at which ε₁ rises through zero with an ε₂ under 2, or under 5 if that zero is sharp. The strongest peak of energy loss can lie far higher. Over 8 eV ε₁ often grazes zero, so the plasmon can be many eV wide, and another zero could have counted. Its energy hasn't been tested against measurement."], "values": {"unscreened_plasma_energy_of_free_electrons_eV": 2.07, "least_unscreened_plasma_energy_over_polarisations_eV": 2.02, "polarisation_of_plasmon_and_onset": "none, as they are those of the mean ε", "lowest_plasmon_eV": 13.51, "interband_onset_eV": null, "reflectance_percent": {"450 nm": 55, "550 nm": 52, "633 nm": 46, "650 nm": 45}, "permittivity_at_633_nm": {"ε1": 16, "ε2": 17}, "dip_in_reflectance": {"wavelength_nm": 660, "reflectance_percent": 45}, "interband_ε2": {"0.5 eV": 15, "0.75 eV": 25, "1 eV": 28, "1.25 eV": 19, "1.5 eV": 21, "2 eV": 19, "3 eV": 22, "5 eV": 9.1}, "colour_CIELAB": {"L*": 77, "a*": -2, "b*": -3, "C*": 3}, "sunlight_absorbed_by_an_opaque_piece_percent": 49, "daylight_through_a_10_nm_film_percent": 18, "width_of_hyperbolic_range_eV": 0.0, "absorption_of_a_small_sphere_in_water_um2_per_um3": {"400 to 700 nm": 9.0, "700 to 1350 nm": 4.1}, "mean_interband_ε2_from_800_to_2500_nm": 23}, "structure": {"cell": {"a": 7.382, "c": 4.229}, "sites": [["Sc", "3f", 0.3809, 0, 0], ["Ru", "1a", 0, 0, 0], ["In", "3g", 0.7611, 0, 0.5], ["Sn", "2d", "1/3", "2/3", 0.5]], "relaxed_in": "r²SCAN", "starting_structure": "a guess, made by putting other elements into a known structure and scaling its cell"}, "ground_state": {"method": "r²SCAN", "program": "dft", "energy_above_hull_meV_per_atom": 43, "magnetic_order": "none"}, "notes_on_the_results": {"notes": ["The free electrons' plasma energy is 2.07 eV (2.1 across c and 2.0 along c). The mean ε₁ first rises through zero at 0.37 eV, but with an ε₂ of 21 that is too damped to count as a plasmon. The lowest zero that is sharp, or has little loss, is the plasmon at 13.51 eV.", "Up to 8 eV, the mean ε₂ of the transitions between bands has local peaks of 30 at 0.9 eV and 25 at 2.6 eV. It is already over 1 at 0.3 eV, the lowest energy that is looked at, so no onset is given. A clear window, in which it stays under 1 just above the plasmon, is looked for only where the plasmon lies under 5 eV.", "At 633 nm, depending on the polarisation, it reflects 49% across c and 42% along c, a contrast of 7 points.", "Between 0.5 and 5 eV, a small sphere of it in water absorbs with its most prominent peak at 1.80 eV, where its cross-section for each volume is 6.5 μm² per μm³ and ε is 8.4 + 16i for the polarisation that absorbs most. By 5 eV that cross-section has risen further, to 58. The sphere's plasmon needs ε₁ near −3.5 and a small ε₂.", "From 3.09 eV to 3.22 eV, ε₁ is negative for one polarisation and positive for another. But to count as hyperbolic it has to be larger in size than ε₂ in both, and no such range is 0.05 eV wide. Within that stretch it comes nearest at 3.17 eV, where ε is −1.9 + 24i across c and 1.5 + 20i along c."]}, "run_times": {"this_property": ["r²SCAN single point with independent-particle optics (9 atoms, 360 k-points, 137 bands, k·p interpolation between the k-points): 84 s on 4 vCPUs (AMD EPYC)."]}}